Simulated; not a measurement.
{"formula": "MgF2", "space_group": "I4_1/amd", "property": "barrier to an ion's migration", "of": {"ion": "F", "charge": -1, "mechanism": "interstitial", "path": "the easiest that leads in all three directions"}, "method": {"name": "r²SCAN in a supercell, on paths from nudged elastic bands in the learned potential PET-MAD", "program": "The DFT code, with UPET 0.3.1 and ASE 3.30 for the paths", "known_error": "For insulators' own interstitials we have compared only four barriers with measurements, and plain r²SCAN was 0.2 to 0.4 eV too low for F in three fluorites, and 0.06 for Ag in AgBr."}, "notes": ["The barrier is the least energy, above the lowest form of one isolated interstitial, at which the hops that were found join into one network in three directions. The energy to make the interstitial, its binding to other defects, and zero-point motion are left out.", "The supercell has 54 atoms and repeats every 9.5 Å, with the crystal's lattice held. The interstitial is made by adding F⁻, against a uniform background charge, so no polaron goes with it.", "The potential's own figures, the hops' lengths and the size corrections come from structures that the learned potential PET-MAD relaxed and DFT didn't. The potential was trained on r²SCAN, and has no notion of charge.", "Each energy has its own size correction, for the strain between the defect and its periodic copies, which the potential finds in a cell of 324 atoms.", "The search follows a limited number of forms and hops, and can miss a lower path.", "Fixed settings of the search for hops, unless a run says otherwise: BFGS relaxes the defect's forms to 0.015 eV/Å or for 150 steps, whichever comes first. Each hop is first relaxed halfway along, in up to 5 of the roomiest ways past the atoms in between. Only hops that may bear on a barrier, and a few more, get a band, by one of those ways. Another way gets one only if its middle lies below that band's top, so a lower way can be missed. A band starts with 5 to 9 images between its ends, and has springs of 1 eV/Å² and the improved tangent. FIRE moves it to 0.3 eV/Å or for 25 steps, and then, with its top image climbing and looser limits for the others, to 0.04 eV/Å or for 80 steps. A band that passes a resting place is split there. A top image that hasn't settled is then moved on its own, by BFGS. A hop is given up if its ends relax to other places, if over 0.12 eV/Å is left on its top image, or if an atom jumps over 2.2 Å between images. In a larger cell BFGS relaxes each form and saddle to 0.01 eV/Å or for 110 steps, with a saddle kept from moving along its unstable mode, or along its band if none is found. It counts as lost there if its fastest atom's distance to one of its 4 nearest neighbours changes by over 0.3 Å. Any band still running 120 minutes into the search is stopped, and so is any relaxation at 180 minutes.", "Fixed settings of the denser bands in PET-MAD: up to 12 hops that still have no saddle, and may decide the easiest path or the barrier that was asked for, get such bands from two starts, and keep the lower. Those have 7 to 35 images between their ends, whatever number the run has set, and springs of 5 eV/Å². FIRE moves them whole for up to 250 steps, and only then do their top images climb, by BFGS. They are given up 220 minutes into the search, and in this potential the search's other two limits on time are 180 minutes longer than usual.", "Fixed settings of DFT's correction of a hop: it takes up to 10 quasi-Newton steps, which start from the potential's force constants and move no atom over 0.2 Å. They end once the next is predicted to change the energy by under 0.02 eV, or 0.06 after the last that is allowed, and that change is added. A saddle whose first forces reach 0.15 eV/Å (rms) is also tested by a step off it, if any step is left.", "The remaining notes are on the crystal's structure and ground state.", "The gap of a halide in r²SCAN is typically 25 to 35% too narrow, by our tests."], "structure": {"origin_choice": 2, "cell": {"a": 3.879, "c": 9.546}, "sites": [["Mg", "4a", 0, 0.75, 0.125], ["F", "8e", 0, 0.25, 0.0861]], "relaxed_in": "r²SCAN", "starting_structure": "a calculated one from the Alexandria database"}, "values": {"barrier_in_all_three_directions_eV": 0.08, "hops_calculated_in_DFT": [{"between": "form A and form A", "atoms_move_by_Å": [1.5, 1.12, 1.12], "saddle_above_the_lowest_form_eV": 0.06}, {"between": "form A and form B", "atoms_move_by_Å": [1.69, 1.12], "saddle_above_the_lowest_form_eV": 0.08}], "energy_above_the_lowest_form_eV": {"form A": 0.0, "form B": 0.08}, "size_correction_in_the_barrier_eV": -0.05, "by_the_learned_potential_alone": {"barrier_in_all_three_directions_eV": 0.11, "energies_along_the_limiting_hop_without_size_correction_eV": [0.0, 0.03, 0.04, 0.06, 0.11, 0.15, 0.12], "limiting_hop_bows_by_Å": 0.2}}, "ground_state": {"method": "r²SCAN", "program": "dft", "energy_above_hull_meV_per_atom": 41, "magnetic_order": "none"}, "notes_on_the_results": {"notes": ["As the potential relaxes it, without DFT, the interstitial can rest in several forms. Form A is a pair of F atoms 2.23 Å apart, in place of one on a site of F. Form B, which is 0.11 eV higher, is at (0.12, 0.00, 0.50), with 2 Mg at 1.99 Å and 6 F at 2.35 to 2.74 Å.", "The limiting hop runs uphill nearly all the way, so the barrier is the interstitial's own energy at its upper end, from which it has next to no barrier against falling back. For the lowest interstitial, the limiting saddle, the other form and the other saddle, DFT's energy is that of a structure which the potential relaxed and DFT didn't, since DFT's forces on it were already small.", "Where the potential has the limiting hop's saddle, the F that moves farthest has 2 Mg at 2.00 to 2.23 Å and 6 F at 2.33 to 2.72 Å (of the other atoms the nearest is Mg, at 2.36 Å). If its nearest Mg at the saddle had stayed where they are in the perfect crystal, they would be 2.16 to 2.45 Å away.", "On the potential's interstitial and saddle, r²SCAN found forces of 0.06 eV/Å (rms), for which the change from relaxing, under 0.02 eV, was only estimated.", "Of 18 candidate hops, the potential has a finished band for 6. The search dropped 9 of the 18 beforehand, for lying over about 5 eV halfway or for sliding to another resting place. With no correction for the cell's size, it has the limiting hop's top at 0.15 eV. The lowest hops that this calculation left to the potential are one from form A to form B, in which 2 atoms move together, by 1.20 and 1.12 Å, with its top at 0.12 eV; one from form A to form A, in which 3 atoms move, but not in step, by 1.65, 1.12 and 1.12 Å, at 0.15 eV; one from form B to form B, of 2.07 Å along ⟨210⟩, at 0.32 eV. Those with no finished band include one from form B to form B, of 0.90 Å, whose roughly relaxed middle lies at 0.23 eV.", "The easiest path takes 0.10 eV without a size correction, by a calculation that rests partly on structures which only the potential relaxed. The barrier in three directions comes out the lower only by the two calculations' errors.", "In the supercell the potential has 0.15 eV for the saddle that limits its own easiest path, and on the same structures, with no atom moved, a second potential, PET-OMat, has 0.12 eV.", "The remaining notes are on the crystal's structure and ground state.", "The crystal lies 41 meV per atom above another structure of this formula, one from the Materials Project in space group P4_2/mnm."]}, "run_times": {"this_property": ["The learned potential PET-MAD, relaxations and nudged elastic bands for an interstitial's hops, then single points of the smaller cell in PET-OMat (55 atoms, at least 6 paths, minima and saddles relaxed again with 325 atoms): 23 min on 16 vCPUs (AMD EPYC).", "The learned potential PET-MAD, finite-difference Hessian to precondition DFT's steps, 4 runs (55 atoms): 39 to 54 s each on 4 vCPUs, summing to 3.1 min.", "r²SCAN single point, 4 runs (55 atoms, 1 k-point, charged cell): 7 to 20 s each on 4 vCPUs, summing to 60 s.", "Together these used 6.4 vCPU-hours."]}}